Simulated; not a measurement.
{"formula": "Ba2Ca2Sb2S", "space_group": "I4/mmm", "property": "Bader charges", "method": {"name": "r²SCAN+rVV10, with Bader's analysis of the density", "program": "our DFT code", "known_error": "In our tests on over 100 crystals, our DFT code's and VASP's mean charges of an element differed by 0.01 e in the median, and by about 0.3 e at most, in perchlorates, where our DFT code's match a calculation with all the electrons."}, "notes": ["A Bader charge is not an oxidation state: in a salt it's usually smaller, and in an alloy it also counts how the atoms share the space.", "Our own script averages the atoms' charges, and gives any maximum of the density on a bond between two like atoms of a non-metal or metalloid to those atoms.", "The values leave out spin–orbit coupling.", "The remaining notes are on the crystal's structure and ground state.", "Without spin–orbit coupling, a narrow gap in r²SCAN+rVV10 of a compound of Sb, Te, Hg or Tl can be too wide as well as too narrow.", "With spin–orbit coupling a gap in r²SCAN+rVV10 is usually too narrow, so it needn't be nearer the real one than the gap without."], "values": {"mean_charges_e": {"Ba": 1.34, "Ca": 1.42, "Sb": -1.99, "S": -1.54}, "mean_basin_volumes_Å3": {"Ba": 32.3, "Ca": 14.6, "Sb": 60.9, "S": 28.9}}, "structure": {"cell": {"a": 5.221, "c": 17.949}, "sites": [["Ba", "4e", 0, 0, 0.1742], ["Ca", "4c", 0, 0.5, 0], ["Sb", "4e", 0, 0, 0.3738], ["S", "2a", 0, 0, 0]], "relaxed_in": "r²SCAN+rVV10", "starting_structure": "a calculated one from the Alexandria database"}, "ground_state": {"method": "r²SCAN+rVV10", "program": "our DFT code", "energy_above_hull_meV_per_atom": 0, "magnetic_order": "none"}, "run_times": {"this_property": ["Our DFT code, r²SCAN+rVV10 single point with Bader charges (7 atoms, 147 k-points): 14 s on 4 vCPUs (AMD EPYC)."]}}